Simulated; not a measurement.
{"formula": "CaScBi", "space_group": "I4/mmm", "property": "orbital make-up of the electronic states", "method": {"name": "r²SCAN+rVV10, with Löwdin's projections of the states", "program": "our DFT code", "known_error": "In our tests on 61 crystals, our DFT code and VASP agreed within 0.05 eV on a centre and 1 point on a share nine times in ten, but another choice of orbitals often changes a share by 10 to 60% of itself, and typically moves a centre by 0.1 eV, or by 0.3 for an early metal's d and 0.7 for a metal's p."}, "notes": ["Our DFT code projects the states on free atoms' orbitals, made orthogonal by Löwdin's method, and our own script averages over energy, so counts and shares are approximate.", "A shell's centre is the mean energy of the middle 80% of its filled states, over all its element's atoms, and its marks are the means around their 10% and 90% points. Its count includes its share of the bonds, so a formally empty shell has one too.", "Energies are from the Fermi level, and states are counted down to −17 eV. A shell may have gaps between its marks, so its centre is a mean and needn't be a level. Weight in a distant band can pull a mark far out, and the centre too.", "Densities of states are of both spins, and are converged to about 5%, except beside narrow peaks and in dips. Those at the Fermi level are averaged over about 0.1 eV, so beside a steep edge they take in its tail.", "The rest of the states lies in shells that aren't named, such as most elements' outer s, or in no orbital, as between the atoms. Most metals' empty p shells aren't projected on, so their neighbours' counts and shares take in part of that weight.", "The empty d shell of Ca is projected on for the shares, and not for the counts.", "The d shells of Ca and Sc are wide enough to take in part of the neighbours' states, so their weight in the filled states and at the Fermi level can be too high.", "These states are calculated without spin–orbit coupling, which would split Bi 6p.", "The remaining notes are on the crystal's structure and ground state.", "r²SCAN+rVV10 can give a metal moments that are too large, or that the real one lacks, and can choose the wrong order."], "caution": "The crystal's structure or ground state is in some doubt; see the notes after the results.", "values": {"filled_shells": {"Sc 3d": {"electrons_per_atom": 1.9, "centre_eV": -1.42, "lower_mark_eV": -4.3, "upper_mark_eV": -0.2}, "Bi 6s": {"electrons_per_atom": 1.7, "centre_eV": -11.55, "lower_mark_eV": -11.8, "upper_mark_eV": -10.5}, "Bi 6p": {"electrons_per_atom": 4.5, "centre_eV": -3.06, "lower_mark_eV": -4.4, "upper_mark_eV": -2.0}}, "states_at_the_fermi_level_per_eV_per_atom": 0.46, "mean_states_per_eV_per_atom_in_ranges_from_the_fermi_level": {"−1.5 to 0 eV": 0.44, "−0.3 to 0 eV": 0.34, "0 to 0.3 eV": 0.65, "0 to 1.5 eV": 0.93}, "shares_at_the_fermi_level_percent": {"Sc 3d": 66, "Ca 3d": 19, "Bi 6p": 4, "the rest": 10}, "states_at_the_fermi_level_per_eV_per_atom_of_its_element": {"Ca 3d": 0.27, "Sc 3d": 0.92, "Bi 6s": 0.004, "Bi 6p": 0.055}}, "structure": {"cell": {"a": 4.569, "c": 16.435}, "sites": [["Ca", "4e", 0, 0, 0.17], ["Sc", "4c", 0, 0.5, 0], ["Bi", "4e", 0, 0, 0.3692]], "relaxed_in": "r²SCAN+rVV10", "starting_structure": "a calculated one from the Alexandria database"}, "ground_state": {"method": "r²SCAN+rVV10", "program": "our DFT code", "energy_above_hull_meV_per_atom": 0, "magnetic_order": "ferromagnetic", "kind_of_order_is_decided_in_this_method": false}, "notes_on_the_results": {"notes": ["Within 1.5 eV of the Fermi level the density of states, per eV and atom and averaged over about 0.1 eV, is highest (1.29) at +0.55 eV. Within 1.5 eV of the Fermi level it is lowest (0.078) at the lower end of that range.", "The remaining notes are on the crystal's structure and ground state.", "The magnetic order is undecided, since the lowest states are too close to rank with confidence."]}, "run_times": {"this_property": ["Our DFT code, r²SCAN+rVV10 single point with density of states, 2 runs (6 atoms, 8×8×8 k-mesh, 15×15×15 k-mesh for the density of states, spin-polarised): 23 to 33 s each on 16 vCPUs (AMD EPYC).", "Of these, the runs added for the analysis of the shells (methods run: r²SCAN+rVV10) used 8.8 vCPU-minutes.", "Of these, the runs added for the analysis of the Fermi level (methods run: r²SCAN+rVV10) used 6.1 vCPU-minutes.", "A calculation may also rest on runs that weren't added for it."]}}